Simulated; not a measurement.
{"formula": "Sc3ZrSn2C2", "space_group": "P3m1", "property": "surface energy and work function", "of": {"face": "(0 0 0 1)", "terminations": ["Sc, with C at 1.22 Å, Sc at 2.42 Å, Sn at 4.90 Å and Zr at 7.34 Å beneath it as cut", "Sn, with Sc at 2.45 Å, C at 3.70 Å and Zr at 4.91 Å beneath it as cut"]}, "method": {"name": "r²SCAN on a slab", "program": "dft", "known_error": "In our r²SCAN tests, work functions were 0.2 eV too low on average and up to 0.7 (37 faces of 16 crystals), and five elements' mean surface energies within 21% of measurement; compounds' are untested."}, "notes": ["The surface stress is rough: in our test on one face of a metal, it went from 0.8 to 1.9 N/m with the mesh and the thickness.", "The cut breaks 30.4 Sc–Sn (3.15 Å) bonds per nm², for the two new faces together.", "The slab's two sides differ, so its energy and stress are their means, and any pair of numbers is in the order of the terminations.", "The slab is bare and stoichiometric. A learned potential (PET-OMat) chose its cut and starting positions, from which r²SCAN relaxed it, with its middle held. A reconstruction may have been missed, and no other thickness was tried.", "The values leave out spin–orbit coupling.", "The remaining notes are on the crystal's structure and ground state.", "r²SCAN puts grey tin, the reference for Sn, about 0.1 eV per atom too far below white tin, the metal (against the real difference in Mehl et al., arXiv:2010.07168). So a metal's formation energy can be about 0.1 eV too high for each Sn atom, as our fit to measured intermetallics also finds, with a wide scatter. That changes its energy above the hull only where elemental Sn is a competing phase."], "structure": {"cell": {"a": 3.378, "c": 14.716}, "sites": [["Sc", "1a", 0, 0, 0], ["Sc", "1a", 0, 0, 0.3344], ["Sc", "1b", "1/3", "2/3", 0.4987], ["Zr", "1b", "1/3", "2/3", 0.8328], ["Sn", "1a", 0, 0, 0.6675], ["Sn", "1b", "1/3", "2/3", 0.1666], ["C", "1c", "2/3", "1/3", 0.4174], ["C", "1c", "2/3", "1/3", 0.9148]], "relaxed_in": "r²SCAN", "starting_structure": "a calculated one from the Open Quantum Materials Database", "slab": {"atoms": 8, "thickness_A": 14.7, "surface_cell": {"a": 3.38, "b": 3.38, "gamma": 120.0}}}, "values": {"mean_surface_energy_J_per_m2": 1.75, "work_function_eV": [4.05, 4.88], "mean_tensile_surface_stress_averaged_over_directions_N_per_m": 1.0, "outer_atoms_move_out_from_slab_middle_A": [{"Sc": -0.11}, {"Sn": 0.14}]}, "ground_state": {"method": "r²SCAN", "program": "dft", "energy_above_hull_meV_per_atom": 3, "magnetic_order": "none"}, "notes_on_the_results": {"notes": ["Another cut of this face gives 1.74 J/m², as the mean of its two sides."]}, "run_times": {"this_property": ["The learned potential PET-OMat, first guess at the structure, which DFT may not use (8 atoms): 9 s on 4 vCPUs (AMD EPYC).", "The learned potential PET-OMat, screening and relaxations of candidate slabs, 3 runs (at most 112 atoms): from 51 s (1 face) to 3.2 min (14 faces) on 16 vCPUs (AMD EPYC), summing to 5.1 min.", "r²SCAN relaxation in a fixed cell, 2 runs (8 atoms, 121 k-points, cell with vacuum): 21 s (5 steps) and 22 s (4 steps) on 4 vCPUs (Intel Xeon).", "r²SCAN relaxation in a fixed cell, 2 runs (32 atoms, 33 k-points, cell with vacuum, 5 steps): 45 s to 3.1 min each on 16 vCPUs.", "r²SCAN single point, 3 runs (8 atoms): from 18 s (256 k-points, cell with vacuum) to 28 s (1,280 k-points) on 4 vCPUs (Intel Xeon), summing to 66 s.", "r²SCAN single point, 4 runs: from 35 s (8 atoms, 1,472 k-points) to 2.2 min (32 atoms, 64 k-points, cell with vacuum) on 16 vCPUs, summing to 4.6 min.", "Together these used 3.7 vCPU-hours.", "These runs were for 4 cuts of its faces together."]}}